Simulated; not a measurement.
{"formula": "Zn4SeS3", "space_group": "R3m", "property": "point defect", "of": {"defect": "Ni on Zn's site", "site": ["Zn", "3a", 0, 0, 0]}, "method": {"name": "HSE06 supercell at one k-point, with the atoms held where r²SCAN left them after a search in PBEsol, and corrected for its size", "program": "VASP 6.6.1, with our DFT code for the band gap and the permittivities, and pydefect 0.10.1 for the correction", "known_error": "Twelve levels of V to Ni in five semiconductors, none an oxide or halide, lay 0.2 eV too near the valence band on average and up to 0.75."}, "notes": ["Where Ni has a partly filled d or f shell, its levels are less sure, since its structures and spins are r²SCAN's, and a hybrid too can misplace such a shell.", "An electron that might trap itself beside it wasn't sought. Only the nearest neighbours are listed, so longer bonds may be left out.", "The remaining notes are on the crystal's structure and ground state.", "The gap in r²SCAN is typically 20 to 30% too narrow, by our tests."], "caution": "Some of these results are doubtful; see the notes after them.", "values": {"host_band_gap_eV": 2.72, "stable_charges": [0, -1], "transition_levels": [{"charges": "0/-1", "above_valence_band_eV": 2.01, "below_conduction_band_eV": 0.71}]}, "structure": {"cell": {"a": 3.859, "c": 37.837}, "sites": [["Zn", "3a", 0, 0, 0], ["Zn", "3a", 0, 0, 0.2445], ["Zn", "3a", 0, 0, 0.4963], ["Zn", "3a", 0, 0, 0.748], ["Se", "3a", 0, 0, 0.3092], ["S", "3a", 0, 0, 0.0615], ["S", "3a", 0, 0, 0.558], ["S", "3a", 0, 0, 0.8097]], "relaxed_in": "r²SCAN", "starting_structure": "a calculated one from the Alexandria database"}, "ground_state": {"method": "r²SCAN", "program": "our DFT code", "energy_above_hull_meV_per_atom": 10, "magnetic_order": "none"}, "notes_on_the_results": {"notes": ["Charges from +2 to −2 were calculated, in a supercell of 56 atoms whose images lie 10.2 Å apart. There, at one mean-value k-point, away from Γ, VASP relaxed 23 defect structures with PBEsol, and then, with r²SCAN, the best at each charge that the defect held. A relaxation stops, often at its first step in the second functional, once it is predicted to gain under 4 meV more in the first or 8 meV in the second, and that gain is counted. One that runs out of steps may have up to 50 meV left. The size correction (after Kumagai and Oba) uses a static permittivity of 8.8. Of three sites it is on the one that is lowest at a charge of 0, by 0.34 and 0.38 eV in PBEsol. Its other charges were started only there, and on another site its levels may differ. Of the four sites that Zn has, only three were calculated.", "VASP then ran HSE06 on four of the defect's structures and on the perfect cell, with the atoms held. Those are the states that were stable in r²SCAN or might become so, and the hybrid hasn't tested any other charge. The valence-band top is the perfect cell's highest level, moved by r²SCAN's step from its k-point to the true top, and the gap of 2.7 eV is HSE06's by our DFT code.", "As the Fermi level rises through the gap, the defect's charge goes from 0 to −1. (0/−1) lies 2.01 eV above the valence-band top and 0.71 eV below the conduction-band bottom. No positive state was found to be stable in the gap (though the crossing (+1/0) lies only 0.17 eV inside the valence band).", "Counting from the valence-band top, the study from r²SCAN's energies, in the same gap, has (+1/0) at 0.20 eV; (0/−1) at 2.00 eV.", "At a charge of 0, with two unpaired electrons and 85% of the atoms' spin on one Ni, it has 1 S at 2.27 Å and 3 Se at 2.39 Å, where Zn had 1 S at 2.33 Å and 3 Se at 2.41 Å. At a charge of −1, with one unpaired electron and 95% of the atoms' spin on one Ni, it has 1 S at 2.23 Å and 3 Se at 2.38 Å, where Zn had 1 S at 2.33 Å and 3 Se at 2.41 Å.", "HSE06 often makes so wide a gap too narrow, by a few tenths of an eV or, in the widest, by over 2 eV, so levels may lie further from one edge or both than is given, and one just inside the true gap may be missed."]}, "run_times": {"this_property": ["Our DFT code, r²SCAN single point (8 atoms, 100 k-points): 6 s on 4 vCPUs (AMD EPYC).", "Our DFT code, HSE06 single point (8 atoms, 100 k-points): 10 min on 16 vCPUs (AMD EPYC).", "Our DFT code, r²SCAN single point with band energies (8 atoms, 128 k-points, bands at 4 k-points): 7 s on 4 vCPUs (Intel Xeon 6975P-C).", "Our DFT code, r²SCAN DFPT Γ-point phonons, permittivity and Born charges with their ground state (8 atoms, 98 k-points, 392-point k-mesh for the density and further k-points of its own for the field's response): 34 s on 16 vCPUs (AMD EPYC).", "pydefect, finite-size charge corrections, 26 runs: 2 to 4 s each on 4 vCPUs, summing to 72 s.", "Its runs, timed or not, include those on the perfect crystal, and the semilocal search for the defect's structures."]}}